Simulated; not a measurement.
{"film": "Mo", "face": "Mo(110)", "precursor": "Mo(PhEt)2", "co_reactants": ["O2"], "abbreviations": {"PhEt": "ethylbenzene, C8H10"}, "about": "A calculated cycle of thermal atomic layer deposition (ALD), in growth on one face of the film itself, so it says nothing of nucleation on another material. Its values are calculated, and use a measurement only where they say so. The precursor and the process may never have been tried, and volatility wasn't calculated. * marks an adsorbed species, (g) a gas and (s) a solid. Formulas show which atoms are joined, and no multiple bonds.", "caveat": "In rev-vdW-DF2's tests of this slab with Cl, CO and an adatom, a finer k-mesh than the energies' moved an energy of adsorption by up to 0.03 eV (1.5%), a wider cell (where the site was the same) by 0.02 eV (0.8%), and more held layers by 0.02 eV (0.9%), where the percentages are of those energies' mean size. ", "series": ["Thermal ALD on Mo(110) with O2, in which the metal's precursor changes", "Thermal ALD on Mo(110) from Mo(PhEt)2, in which the co-reactant changes", "Thermal ALD from Mo(PhEt)2 and O2, in which the film or its face changes"], "conditions": "Mo(PhEt)2 at 10 Pa for 2 s, then O2 at 100 Pa for 10 s, each followed by 5 s in vacuum.", "method": {"slab": "The slab was cut from the crystal at rev-vdW-DF2's lattice (a = 3.149 Å), and is 6.7 Å thick, with its lowest 50% of atoms held.", "dft": "Plane-wave PAW DFT in our DFT code. Each adsorbed fragment and each step was calculated alone on a slab about 11 to 14 Å wide. Learned potentials proposed poses and paths, and rev-vdW-DF2 gave the structures and the adsorbates' harmonic vibrations. r²SCAN+rVV10, optB88-vdW and RPBE are single points on those. optB88-vdW is close kin to rev-vdW-DF2, so their agreement shows little. RPBE has no dispersion, and can leave a molecule unbound on those structures, which acts as a false barrier to its landing, so its kinetics means little for bulky precursors.", "network": "The steps were listed by rule: the loss of each ligand, the scissions of small fragments, chosen transfers of H and of ligands, and the ways to volatile products. A step outside that list may be faster. A metal complex or silane that any of our cycles doses is taken only in the pose in which it lands, even where a step makes it on the face. Some have a form that is lower by 0.2 to about 2 eV, so such a step can be far too slow. A larger ligand breaks down only by the one or two routes that a rough search with the learned potential PET-MAD found easiest, and takes H in one order. That choice matters: for one Ru precursor, adding other cycles' carbon fragments cut the growth 7 to 600 times, and the precursor's own deposition thousands of times.", "rates": "Harmonic transition-state theory, on the adsorbates' own modes less a saddle's lowest, with those under 50 cm⁻¹ raised to that, and ideal gases with their full entropy. There's no tunnelling, and equivalent paths count once. Diffusion and a molecule's landing in its adsorbed state are assumed to have no barrier. An atom joins or leaves a solid, with no barrier, as a bare adatom. On a flat face a lone one usually lies well above the solid, so the last ligand may leave more easily at a real step or island. A metal atom can also do so with one of the face's O, as at a kink, and in a further run with one halogen. Either can give etching, which may or may not be real. Where DFT's layers of a compound film's own elements, or of Al or Zn, gather into islands, atoms also pass straight between those and the solids, which can speed etching as well as growth, though a step's values are a lone adatom's. Other atoms first have to leave theirs.", "simulation": "Our own mean-field rate equations, with 15 sites a nm² and nothing fitted to measurements, ran from the clean face for up to 100 cycles. Residues can go on building up for thousands, so even a growth that isn't marked as still changing may later fall, or stop. By-products never return, one with a metal, Si or B but no C or H leaves no faster than its vapour pressure in that functional allows (where it isn't also a reactant, and the calculated solids and 100 Pa of O2 can make it up; RPBE's is often many powers of ten above the others', and can give false etching), and the face keeps its structure. In a cycle, residues stay on top and block the face, and a solid that their chemical potentials favour is only noted. The precursor was also run by itself, on the steps that all its cycles on this face share, and once more with its metal's carbides, nitrides, oxides and phosphides free to grow and one atomic layer of the film within reach. Any carbon of its own can also become graphite, with no barrier, in a third such run, and in no other. In those three its own O, and its N except on a nitride, are crowded as its other fragments are. No other solid has a surface of its own, so the model can miss the growth of an oxide that ends a real window. The cycles ended sooner only where they repeated exactly, or were very slow to integrate. Any others are marked as still changing if their deposit varied by over 5% plus 0.005 atoms a nm² in the last 30, unless they swing. A swing's mean can depend on the time steps. Bare foreign adatoms that are under 1e-20 a site name no solid, unless the face also holds islands of them, or bare carbon chains.", "crowding": "A fragment's binding weakens as in DFT's layers of it, or of one with the same two or more atoms other than H, and steeply beyond the densest, which a small cell can make too sharp for a large ligand. Any other, and NH3, is raised by the layer's spreading pressure times its van der Waals footprint, and if it's volatile by at most its binding. Any attraction in DFT's layers is left out, unless single atoms gather into islands. A gas with a calculated vapour pressure counts as volatile above 1e-4 Pa, a sharp switch that can itself start or stop the growth. Only this cycle's own layers lend their curves, so another cycle on this face may crowd the same fragment differently. A molecule that may lie on top of the layer takes almost no room, so one that evaporates slowly can pile up past a layer. A metal complex's saddle is raised as its reactants are, and any other by the mean of its two sides. There are no hydrogen bonds between unlike species, so NH3 and H2O are hindered too much. In 5678 of our rev-vdW-DF2 calculations of a fragment or a saddle in a layer of another, made after this rule was chosen, the mean rise was 0.52 eV, and 0.80 eV by this rule, whose mean error was 0.50 eV (77% of the rises' mean size). 40% of those layers were of O, CO, Cl or F, and 75% on pure metals. A full layer can jam, since a step's products need their whole size in it, which can give a false lack of growth. Growth can be very sensitive to those sizes: making one residue 7% smaller cut one cycle's a hundredfold, and giving fragments that differ only in H their own sizes, in place of one, moved some onsets by over 200 K, in several functionals alike. The model also assumes that H crowds only H, that bare metal atoms crowd only each other, that a co-reactant's own O, N, halogen, Si, B, Al or Zn species crowd only each other (but for O beside a halide or oxide precursor), and that all the rest crowd each other. In DFT's layers those groups do crowd each other. The assumption stands in for a real layer's defects and for reactions on top of it, so the groups' amounts can add up to more than a real face holds. One further run has a single group. Where a layer was calculated in two cells, and its lone fragment binds more strongly in the wider one than in the narrower, that gain is left out, as is any smaller repulsion."}, "checks_against_measurements": ["This model missed our pass mark against published processes (70% of each outcome right, and temperatures within 50 K, better than guessing their median and 75% in order). So did an earlier version, whose cases guided its changes. It ran at its own doses, on flat faces, and is fitted to no case, but wasn't built blind to any. Growth counted, self-limited or not, at any temperature that the paper tried, unless one foreign solid stayed favoured. The figures are rev-vdW-DF2's. Its new cases are too few for a pass. Of 6 processes that grew the metal, it grew it in 3, but all of those are just old cases with one more dose. In 6 that grew an oxide or a nitride, it grew no metal, but nothing else either. For 7 precursors, its temperatures of decomposition were a mean 219 K from the published ones (42% of the absolute temperature; +162 K with its sign), or 120 K (23%; +40 K) if their carbon can become graphite, against 85 K for guessing their median. Many of the published ones are only upper bounds, and one is disputed. On the old cases, which are no test of the changes, it grew the metal in 19 of the 24 that did (RPBE in 4, and rev-vdW-DF2 in 2 if every adsorbate crowds every other), and wrongly in 3 of the 11 that didn't. It was off by 78 K (16%; +58 K) in 18 lowest reported temperatures of growth, against 47 K for guessing, and by 267 K (50%; +255 K) in 8 of decomposition, or 126 K (24%; +37 K) with graphite, against 86 K. Temperatures outside 50 to 650 °C count as those ends, and without graphite 9 of the 15 precursors didn't decompose below 650 °C. Most of the processes that grew the metal burn the ligands of Ru, Rh or Ir, and none confirms the model's growth from a chloride, or of a silicide or an aluminide.", "The model also missed our pass mark on published processes for Co, Cu, Ni, Pt, W and four nitrides, with no silicide or aluminide among them. They were listed beforehand, but the model was then changed after runs on closely related cycles, and a few weren't calculated. In rev-vdW-DF2 it grew the metal in 13 of 15 that did (7 if every adsorbate crowds every other, and 4 in RPBE), though two of those were only a Cu precursor's own decomposition. The count stayed at 13 until more of nitrogen's steps were added, which made it 14, but that came after these results had been seen, so the gain is no test. It grew the metal in just 2 of 12 more that had been set aside as poorer tests. It grew a conducting nitride in 2 of 10 that did, and only from 450 °C. Of 28 that gave an oxide, another nitride or nothing, it wrongly grew the conductor in 11 (4 with that crowding), and nothing in 14. With O₂ or O₃ as the only co-reactant, all 12 processes of Co, Cu, Ni and W really gave oxides, but it gave the metal in 7. It was off by a mean 122 K (23% of the absolute temperature; +89 K with its sign) in 11 lowest reported temperatures of growth, most of all on the nitrides, against 79 K for guessing their median. In 11 temperatures of decomposition, many only bounds and none on Cu or Ni, it was off by 264 K (51%; +264 K), or 135 K (26%; +84 K) with graphite, against 66 K. Those figures count as 650 °C the 2 that didn't grow below that, and the 7 that didn't decompose (1 with graphite).", "Against the tabulated enthalpies of 26 whole reactions of 12 precursors (halides, carbonyls and RuO₄), for each molecule of precursor, the mean absolute error was 1.57 eV (47% of the mean size) in rev-vdW-DF2, 1.59 (47%) in r²SCAN+rVV10, 1.94 (57%) in optB88-vdW and 1.76 (52%) in RPBE. Every one was too far uphill in every method, so the methods' spread doesn't show this error. VASP repeated three of them in all but RPBE, and was a further 0.05 to 0.36 eV uphill (2% to 13% of the error). In rev-vdW-DF2, 93 differences between them of over 0.3 eV (5.1 on average) were 15% off, and 95% had the right sign. So rev-vdW-DF2 missed our pass mark (0.5 eV and 15%). For 3 that burn two precursors' ligands, the mean absolute error was 5.53 eV (8.9% of the mean size) in rev-vdW-DF2, 4.46 (7.1%) in r²SCAN+rVV10, 5.67 (9.1%) in optB88-vdW and 4.88 (7.8%) in RPBE. So rev-vdW-DF2 missed our pass mark (the same).", "Against 15 barriers of small molecules on Ru, Rh, Ir and NiAl, derived from measurements (three are those of functionals that match molecular beams, one of them RPBE), the mean absolute error was 0.41 eV (46% of the mean size) in rev-vdW-DF2, 0.50 (55%) in r²SCAN+rVV10, 0.35 (39%) in optB88-vdW and 0.16 (18%) in RPBE. On average rev-vdW-DF2 put the 7 from the gas 0.56 eV (77%) too low, the 5 splittings on the surface 0.29 eV (31%) too low and the 3 recombinations 0.28 eV (22%) too high. In rev-vdW-DF2, 29 differences between them of over 0.2 eV (0.87 on average) were 58% off, and 86% had the right sign. So rev-vdW-DF2 missed our pass mark (0.2 eV and 25%, with differences under 50% off and 85% right in sign). RPBE met it. Trends between faces are barely tested. No measured case had a halogen, a precursor or a large ligand, or was on Mo or a silicide.", "Against 9 binding energies of H, O and small molecules on Ru, Rh and Ir, derived from measurements, the mean absolute error was 0.33 eV (29% of the mean size) in rev-vdW-DF2, 0.49 (43%) in r²SCAN+rVV10, 0.33 (29%) in optB88-vdW and 0.29 (25%) in RPBE. In rev-vdW-DF2, all of them were too strong. RPBE's error is mostly that of NH₃ and two alkanes, which it binds too weakly or not at all. In rev-vdW-DF2, 7 differences between them of over 0.2 eV (0.61 on average) were 25% off, and 100% had the right sign. So rev-vdW-DF2 missed our pass mark (0.2 eV and 25%, with differences under 50% off and 85% right in sign). Trends between faces are barely tested. No measured case had a halogen, a precursor or a large ligand, or was on Mo or a compound."], "this_network": {"fragments": 86, "steps": {"with a saddle": 143, "with no saddle on their lowest proposed path": 1, "with an estimated top": 5}, "layers": 11}, "how_steps_are_given": "Each functional's list is the reaction energy and the barrier (electronic, in eV), and log10 of the rate constant per second at 200, 300 and 400 °C. All are for the bare face, and count from reactants that lie apart, so crowding changes them. A rate is the constant times each reactant's coverage, and a landing's is for one site at its dose's pressure. The bonds and the prefactor are rev-vdW-DF2's, and the prefactor goes with the electronic barrier at 300 °C. The lists of fastest steps rank only scissions, chosen transfers and desorption, and not additions or most other reverse steps, which may be faster.", "cycle": {"simulation": "rev-vdW-DF2's at 400 °C", "outcome": "self-limited growth", "its last cycle's balance for each Mo atom, to two figures, without traces but with side reactions, which an endless supply of gas can make huge": "Mo(PhEt)2(g) + 14 O2(g) → Mo(s) + 0.16 PhEt(g) + 0.078 cyclo[C(CHCH2)CHCHCHCHCH](g) + 13 CO2(g) + 0.79 CO(g) + 8.8 H2(g)", "route": "One closed route along that cycle's net flows, for one unit of Mo. Others run beside it, so its net reaction needn't be the balance.", "net": {"reaction": "Mo(PhEt)2(g) + 16 O2(g) → Mo(s) + 16 CO2(g) + 10 H2(g)", "electronic energy, and free energy at 200, 300 and 400 °C with each gas at 1 bar, in eV": {"rev-vdW-DF2": [-62.22, -68.51, -69.53, -70.59], "r²SCAN+rVV10": [-60.78, -67.07, -68.09, -69.15], "optB88-vdW": [-62.63, -68.92, -69.94, -71.0], "RPBE": [-62.05, -68.33, -69.35, -70.41]}, "agreement": "The functionals agree on the sign at 300 °C, where they differ by up to 1.85 eV, or 3% of its mean size.", "by_other_methods": {"about": "Enthalpy at 298 K, partly from measurement. The gases and the solid's free atoms are in each method, in Gaussians, with rev-vdW-DF2's vibrations. The atoms condense by their elements' measured enthalpies of sublimation (CRC Handbook, 2000), and a compound forms from its elements in rev-vdW-DF2. It has no spin–orbit coupling, whose lowering of a heavy atom would put deposition further downhill. No rate or simulation uses it. Against the tabulated enthalpies of 12 reductions of gaseous halides and oxides by H₂, the mean absolute error was 0.46 eV (20% of the mean size) in ωB97M-V, 0.55 (23%) in ωB97M(2) and 0.35 (15%) in CCSD(T). So ωB97M-V missed our pass mark (0.5 eV and 15%). On the 26 reactions by which the slabs' methods were checked, the mean absolute error was 0.72 eV (21% of the mean size) in ωB97M-V, 0.85 (25%) in ωB97M(2) and 0.32 (9.4%) in CCSD(T). On the 3 that burn ligands, the mean absolute error was 1.68 eV (2.7% of the mean size) in ωB97M-V, 1.68 (2.7%) in ωB97M(2) and 0.32 (2.1%) in CCSD(T) (on the 1 that gave a value). No scored case had Rh or Ir.", "enthalpy_at_25_°C_eV": {"CCSD(T)": -66.8, "ωB97M-V": -65.93, "ωB97M(2)": -65.71}}}, "doses": [{"dose": "Mo(PhEt)2", "sum": "Mo(PhEt)2(g) → Mo(s) + 10 H2(g) + 8 C2*", "steps": [{"step": "Mo(PhEt)2(g) → Mo(PhEt)2*", "rev-vdW-DF2": [-2.2, 0.0, 3.7, 3.6, 3.6], "r²SCAN+rVV10": [-2.51, 0.0, 3.7, 3.6, 3.6], "optB88-vdW": [-2.11, 0.0, 3.7, 3.6, 3.6], "RPBE": [0.21, 0.21, -3.6, -3.2, -2.9]}, {"step": "Mo(PhEt)2* → Mo(cyclo[C(CHCH3)CHCHCHCHCH])(PhEt)* + H*", "rev-vdW-DF2": [-3.53, 0.38, 10.5, 11.1, 11.5], "r²SCAN+rVV10": [-3.86, 0.4, 10.4, 10.9, 11.4], "optB88-vdW": [-3.21, 0.44, 9.9, 10.5, 11.0], "RPBE": [-2.18, 0.46, 9.7, 10.4, 10.9], "bonds_at_the_saddle": "C–H 1.47 Å", "log10_prefactor": 14.4}, {"step": "Mo(cyclo[C(CHCH3)CHCHCHCHCH])(PhEt)* → Mo(PhEt)* + cyclo[C(CHCH3)CHCHCHCHCH]*", "rev-vdW-DF2": [-0.51, 0.75, 4.5, 6.1, 7.2], "r²SCAN+rVV10": [-0.55, 0.85, 3.5, 5.2, 6.5], "optB88-vdW": [-0.59, 0.53, 6.9, 8.1, 8.9], "RPBE": [-0.69, 0.08, 11.6, 12.0, 12.2], "bonds_at_the_saddle": "Mo–C 2.95 Å", "log10_prefactor": 12.7}, {"step": "Mo(PhEt)* → Mo(cyclo[C(CHCH3)CHCHCHCHCH])* + H*", "rev-vdW-DF2": [-0.53, 0.46, 9.0, 9.6, 10.1], "r²SCAN+rVV10": [-0.67, 0.41, 9.6, 10.1, 10.5], "optB88-vdW": [-0.4, 0.55, 8.1, 8.9, 9.4], "RPBE": [-0.12, 0.72, 6.2, 7.3, 8.1], "bonds_at_the_saddle": "C–H 1.44 Å", "log10_prefactor": 13.7}, {"step": "Mo(cyclo[C(CHCH3)CHCHCHCHCH])* → Mo* + cyclo[C(CHCH3)CHCHCHCHCH]*", "rev-vdW-DF2": [-0.16, 0.58, 7.0, 8.1, 8.9], "r²SCAN+rVV10": [-0.16, 0.63, 6.5, 7.7, 8.5], "optB88-vdW": [-0.22, 0.49, 8.0, 8.9, 9.6], "RPBE": [-0.3, 0.49, 8.0, 8.9, 9.6], "bonds_at_the_saddle": "Mo–C 2.98 Å", "log10_prefactor": 13.2}, {"step": "cyclo[C(CHCH3)CHCHCHCHCH]* → cyclo[C(CHCH2)CHCHCHCHCH]* + H*", "times": "2", "rev-vdW-DF2": [-0.69, 0.33, 10.6, 11.0, 11.3], "r²SCAN+rVV10": [-0.75, 0.36, 10.3, 10.8, 11.1], "optB88-vdW": [-0.66, 0.39, 9.9, 10.5, 10.8], "RPBE": [-0.6, 0.41, 9.8, 10.3, 10.7], "bonds_at_the_saddle": "C–H 1.52 Å", "log10_prefactor": 13.9}, {"step": "cyclo[C(CHCH2)CHCHCHCHCH]* → cyclo[C(CHCH)CHCHCHCHCH]* + H*", "times": "2", "rev-vdW-DF2": [-0.29, 0.62, 7.9, 8.8, 9.5], "r²SCAN+rVV10": [-0.33, 0.67, 7.3, 8.4, 9.1], "optB88-vdW": [-0.23, 0.65, 7.5, 8.5, 9.3], "RPBE": [-0.22, 0.66, 7.4, 8.5, 9.2], "bonds_at_the_saddle": "C–H 1.67 Å", "log10_prefactor": 14.3}, {"step": "cyclo[C(CHCH)CHCHCHCHCH]* → cyclo[C(CCH)CHCHCHCHCH]* + H*", "times": "2", "rev-vdW-DF2": [-0.64, 0.48, 9.3, 10.0, 10.5], "r²SCAN+rVV10": [-0.74, 0.46, 9.4, 10.1, 10.6], "optB88-vdW": [-0.57, 0.56, 8.5, 9.3, 9.9], "RPBE": [-0.62, 0.51, 8.9, 9.7, 10.2], "bonds_at_the_saddle": "C–H 1.48 Å", "log10_prefactor": 14.2}, {"step": "cyclo[C(CCH)CHCHCHCHCH]* → cyclo[C(CCH)CCHCHCHCH]* + H*", "times": "2", "rev-vdW-DF2": [0.17, 1.01, 3.8, 5.4, 6.6], "r²SCAN+rVV10": [0.15, 1.07, 3.1, 4.9, 6.1], "optB88-vdW": [0.18, 1.07, 3.1, 4.9, 6.1], "RPBE": [0.2, 1.06, 3.2, 4.9, 6.2], "bonds_at_the_saddle": "C–H 1.57 Å", "log10_prefactor": 14.3}, {"step": "cyclo[C(CCH)CCHCHCHCH]* → cyclo[C(C)CCHCHCHCH]* + CH*", "times": "2", "rev-vdW-DF2": [-0.04, 1.12, 1.8, 3.8, 5.2], "r²SCAN+rVV10": [-0.11, 1.16, 1.3, 3.4, 4.8], "optB88-vdW": [-0.08, 1.12, 1.8, 3.8, 5.2], "RPBE": [-0.06, 1.15, 1.5, 3.5, 5.0], "bonds_at_the_saddle": "C–C 2.04 Å", "log10_prefactor": 13.6}, {"step": "cyclo[C(C)CCHCHCHCH]* → CCHCHCHCHCC*", "times": "2", "rev-vdW-DF2": [-0.69, 0.92, 3.9, 5.6, 6.7], "r²SCAN+rVV10": [-0.86, 0.89, 4.2, 5.8, 6.9], "optB88-vdW": [-0.68, 0.97, 3.3, 5.1, 6.3], "RPBE": [-0.73, 0.92, 3.9, 5.5, 6.7], "bonds_at_the_saddle": "C–C 1.89 Å", "log10_prefactor": 13.6}, {"step": "CCHCHCHCHCC* → CCHCHCCHCC* + H*", "times": "2", "rev-vdW-DF2": [-0.28, 0.6, 8.3, 9.2, 9.9], "r²SCAN+rVV10": [-0.36, 0.61, 8.2, 9.1, 9.8], "optB88-vdW": [-0.27, 0.66, 7.6, 8.6, 9.4], "RPBE": [-0.26, 0.65, 7.7, 8.8, 9.5], "bonds_at_the_saddle": "C–H 1.61 Å", "log10_prefactor": 14.4}, {"step": "CCHCHCCHCC* → CHCCHCC* + CHC*", "times": "2", "rev-vdW-DF2": [-0.62, 0.95, 4.0, 5.6, 6.7], "r²SCAN+rVV10": [-0.67, 0.96, 3.9, 5.5, 6.6], "optB88-vdW": [-0.53, 1.09, 2.5, 4.4, 5.7], "RPBE": [-0.6, 1.09, 2.5, 4.3, 5.6], "bonds_at_the_saddle": "C–C 1.80 Å", "log10_prefactor": 13.9}, {"step": "CHCCHCC* → CHCCH* + C2*", "times": "2", "rev-vdW-DF2": [-0.47, 0.92, 3.7, 5.3, 6.5], "r²SCAN+rVV10": [-0.61, 0.87, 4.2, 5.7, 6.8], "optB88-vdW": [-0.46, 0.97, 3.2, 4.9, 6.1], "RPBE": [-0.43, 1.02, 2.7, 4.5, 5.7], "bonds_at_the_saddle": "C–C 2.06 Å", "log10_prefactor": 13.4}, {"step": "CHCCH* → CHC* + CH*", "times": "2", "rev-vdW-DF2": [-0.78, 0.51, 7.9, 8.9, 9.5], "r²SCAN+rVV10": [-0.92, 0.51, 8.0, 8.9, 9.6], "optB88-vdW": [-0.83, 0.51, 8.0, 9.0, 9.6], "RPBE": [-0.83, 0.5, 8.1, 9.0, 9.6], "bonds_at_the_saddle": "C–C 1.96 Å", "log10_prefactor": 13.4}, {"step": "CHC* → C2* + H*", "times": "4", "rev-vdW-DF2": [-0.15, 1.0, 3.8, 5.5, 6.6], "r²SCAN+rVV10": [-0.21, 1.02, 3.6, 5.3, 6.5], "optB88-vdW": [-0.14, 1.05, 3.3, 5.1, 6.3], "RPBE": [-0.1, 1.05, 3.3, 5.0, 6.3], "bonds_at_the_saddle": "C–H 1.39 Å", "log10_prefactor": 14.3}, {"step": "CH* → C* + H*", "times": "4", "rev-vdW-DF2": [-0.01, 1.11, 2.3, 4.2, 5.5], "r²SCAN+rVV10": [-0.03, 1.18, 1.5, 3.5, 4.9], "optB88-vdW": [0.04, 1.17, 1.6, 3.6, 5.0], "RPBE": [0.16, 1.24, 0.9, 3.0, 4.5], "bonds_at_the_saddle": "C–H 1.53 Å", "log10_prefactor": 13.9}, {"step": "2 C* → C2*", "times": "2", "rev-vdW-DF2": [-0.13, 1.65, -4.3, -1.3, 0.9], "r²SCAN+rVV10": [-0.1, 1.72, -5.0, -1.9, 0.4], "optB88-vdW": [-0.21, 1.57, -3.5, -0.6, 1.4], "RPBE": [-0.35, 1.39, -1.5, 1.1, 2.8], "bonds_at_the_saddle": "C–C 2.06 Å", "log10_prefactor": 13.2}, {"step": "2 H* → H2*, with no saddle by assumption", "times": "10", "note": "Many starts of H2* fell apart as they relaxed on the learned potential PET-MAD, so the simulation lets it split and rejoin with no saddle, beside any path that has one. DFT didn't test that.", "reaction_energy_eV": {"rev-vdW-DF2": 1.01, "r²SCAN+rVV10": 1.13, "optB88-vdW": 0.99, "RPBE": 0.95}}, {"step": "H2* → H2(g)", "times": "10", "rev-vdW-DF2": [0.4, 0.4, 10.5, 11.1, 11.6], "r²SCAN+rVV10": [0.49, 0.49, 9.5, 10.3, 10.9], "optB88-vdW": [0.35, 0.35, 11.0, 11.6, 11.9], "RPBE": [0.21, 0.21, 12.6, 12.8, 13.0], "log10_prefactor": 14.7}, {"step": "Mo* → Mo(s)", "reaction_energy_eV": {"rev-vdW-DF2": -1.12, "r²SCAN+rVV10": -1.18, "optB88-vdW": -1.03, "RPBE": -0.99}}]}, {"dose": "O2", "sum": "16 O2(g) + 8 C2* → 16 CO2(g)", "steps": [{"step": "O2(g) → O2*", "times": "16", "rev-vdW-DF2": [-1.65, 0.0, 5.2, 5.1, 5.1], "r²SCAN+rVV10": [-1.42, 0.0, 5.2, 5.1, 5.1], "optB88-vdW": [-1.7, 0.0, 5.2, 5.1, 5.1], "RPBE": [-1.24, 0.0, 5.2, 5.1, 5.1]}, {"step": "O2* → 2 O*, with no saddle by assumption", "times": "16", "note": "Many starts of O2* fell apart as they relaxed on the learned potential PET-MAD, so the simulation lets it split and rejoin with no saddle, beside any path that has one. DFT didn't test that.", "reaction_energy_eV": {"rev-vdW-DF2": -6.85, "r²SCAN+rVV10": -7.38, "optB88-vdW": -6.89, "RPBE": -6.29}}, {"step": "C2* + O* → CCO*", "times": "8", "rev-vdW-DF2": [2.17, 2.7, -15.2, -10.2, -6.7], "r²SCAN+rVV10": [2.36, 2.87, -17.0, -11.7, -8.0], "optB88-vdW": [2.22, 2.74, -15.7, -10.6, -7.0], "RPBE": [1.98, 2.7, -15.2, -10.2, -6.7], "bonds_at_the_saddle": "C–O 1.58 Å", "log10_prefactor": 13.5}, {"step": "CCO* → CO* + C*", "times": "8", "rev-vdW-DF2": [-0.3, 0.84, 4.9, 6.4, 7.5], "r²SCAN+rVV10": [-0.37, 0.89, 4.4, 6.1, 7.2], "optB88-vdW": [-0.3, 0.79, 5.4, 6.9, 7.9], "RPBE": [-0.23, 0.64, 7.0, 8.2, 9.1], "bonds_at_the_saddle": "C–C 1.78 Å", "log10_prefactor": 13.9}, {"step": "C* + O* → CO*", "times": "8", "rev-vdW-DF2": [1.73, 2.56, -13.8, -9.0, -5.7], "r²SCAN+rVV10": [1.88, 2.79, -16.1, -11.0, -7.4], "optB88-vdW": [1.71, 2.54, -13.5, -8.8, -5.5], "RPBE": [1.4, 2.42, -12.3, -7.8, -4.7], "bonds_at_the_saddle": "C–O 1.88 Å", "log10_prefactor": 13.5}, {"step": "CO* + O* → CO2*", "times": "16", "rev-vdW-DF2": [1.47, 1.74, -5.9, -2.7, -0.4], "r²SCAN+rVV10": [1.56, 1.86, -7.2, -3.8, -1.3], "optB88-vdW": [1.51, 1.76, -6.1, -2.8, -0.5], "RPBE": [1.58, 1.77, -6.2, -2.9, -0.6], "bonds_at_the_saddle": "C–O 1.66 Å", "log10_prefactor": 12.6}, {"step": "CO2* → CO2(g)", "times": "16", "rev-vdW-DF2": [1.55, 1.55, 0.1, 3.0, 5.0], "r²SCAN+rVV10": [1.77, 1.77, -2.2, 1.0, 3.3], "optB88-vdW": [1.54, 1.54, 0.2, 3.1, 5.1], "RPBE": [0.58, 0.58, 10.5, 11.6, 12.3], "log10_prefactor": 16.7}]}]}, "competing_reactions": {"fastest_steps_of_each_reactant_and_ligand": {"Mo(PhEt)2*": [{"step": "Mo(PhEt)2* → Mo(cyclo[C(CHCH3)CHCHCHCHCH])(PhEt)* + H*", "values": "as above"}, {"step": "Mo(PhEt)2* → Mo(PhEt)* + PhEt*", "note": "Its top isn't a converged saddle, but is held where a learned potential's was.", "rev-vdW-DF2": [-3.34, 1.6, 3.4, 4.7], "r²SCAN+rVV10": [-3.56, 1.04, 2.1, 3.8, 5.1], "optB88-vdW": [-3.21, 1.09, 1.4, 3.3, 4.6], "RPBE": [-2.56, 1.12, 1.1, 3.1, 4.4], "log10_prefactor": 12.9}, {"step": "Mo(PhEt)2* + O* → Mo(cyclo[C(CHCH3)CHCHCHCHCH])(PhEt)* + OH*", "rev-vdW-DF2": [-2.42, 1.31, 0.2, 2.4, 4.0], "r²SCAN+rVV10": [-2.69, 1.37, -0.5, 1.9, 3.6], "optB88-vdW": [-2.09, 1.42, -0.9, 1.5, 3.2], "RPBE": [-1.07, 1.42, -0.9, 1.5, 3.2], "bonds_at_the_saddle": "C–H 1.47 Å, H–O 1.20 Å", "log10_prefactor": 14.0}, {"step": "Mo(PhEt)2* → Mo(PhEt)2(g)", "rev-vdW-DF2": [2.2, 2.2, -5.5, -1.3, 1.5], "r²SCAN+rVV10": [2.51, 2.51, -8.9, -4.1, -0.8], "optB88-vdW": [2.11, 2.11, -4.5, -0.5, 2.2], "RPBE": [-0.21, 0.0, 13.0, 13.1, 13.1], "log10_prefactor": 18.0}], "O2*": [{"step": "O2* → 2 O*", "rev-vdW-DF2": [-6.85, 0.08, 11.6, 11.7, 11.8], "r²SCAN+rVV10": [-7.38, 0.05, 11.9, 12.0, 12.1], "optB88-vdW": [-6.89, 0.08, 11.6, 11.8, 11.9], "RPBE": [-6.29, 0.14, 11.0, 11.2, 11.4], "bonds_at_the_saddle": "O–O 1.30 Å", "log10_prefactor": 12.4}, {"step": "O2* → O2(g)", "rev-vdW-DF2": [1.65, 1.65, -1.2, 1.7, 3.7], "r²SCAN+rVV10": [1.42, 1.42, 1.2, 3.7, 5.4], "optB88-vdW": [1.7, 1.7, -1.8, 1.2, 3.3], "RPBE": [1.24, 1.24, 3.1, 5.3, 6.8], "log10_prefactor": 16.2}], "PhEt*": [{"step": "PhEt* → cyclo[C(CHCH3)CHCHCHCHCH]* + H*", "rev-vdW-DF2": [-0.7, 0.19, 11.7, 11.8, 12.0], "r²SCAN+rVV10": [-0.85, 0.17, 11.9, 12.0, 12.1], "optB88-vdW": [-0.59, 0.24, 11.2, 11.4, 11.6], "RPBE": [-0.3, 0.37, 9.7, 10.3, 10.6], "bonds_at_the_saddle": "C–H 1.47 Å", "log10_prefactor": 13.5}, {"step": "PhEt* + O* → cyclo[C(CHCH3)CHCHCHCHCH]* + OH*", "rev-vdW-DF2": [0.41, 1.22, 0.4, 2.4, 3.9], "r²SCAN+rVV10": [0.32, 1.23, 0.3, 2.4, 3.8], "optB88-vdW": [0.53, 1.3, -0.5, 1.7, 3.3], "RPBE": [0.8, 1.5, -2.6, 0.0, 1.8], "bonds_at_the_saddle": "C–H 1.48 Å, H–O 1.20 Å", "log10_prefactor": 13.1}, {"step": "PhEt* → PhEt(g)", "rev-vdW-DF2": [2.65, 2.65, -10.4, -5.4, -2.0], "r²SCAN+rVV10": [2.95, 2.95, -13.6, -8.0, -4.2], "optB88-vdW": [2.48, 2.48, -8.6, -3.9, -0.7], "RPBE": [0.8, 0.8, 9.3, 10.8, 11.9], "log10_prefactor": 17.9}]}, "the_precursor_alone": {"about": "One dose and purge of the precursor on the clean face at 400 °C, in rev-vdW-DF2's simulation.", "gases_given_off_less_taken_up_per_nm2": {"H2(g)": 9.1, "Mo(PhEt)2(g)": -0.94, "cyclo[C(CCH)CHCHCHCHCH](g)": 0.095}, "left_on_each_nm2": {"C2*": 6.7, "C*": 0.86}, "one_of_its_routes": "Mo(PhEt)2(g) → Mo(s) + 10 H2(g) + 8 C2*", "steps": [{"step": "Mo(PhEt)2(g) → Mo(PhEt)2*", "values": "as above"}, {"step": "Mo(PhEt)2* → Mo(cyclo[C(CHCH3)CHCHCHCHCH])(PhEt)* + H*", "values": "as above"}, {"step": "Mo(cyclo[C(CHCH3)CHCHCHCHCH])(PhEt)* → Mo(PhEt)* + cyclo[C(CHCH3)CHCHCHCHCH]*", "values": "as above"}, {"step": "Mo(PhEt)* → Mo(cyclo[C(CHCH3)CHCHCHCHCH])* + H*", "values": "as above"}, {"step": "Mo(cyclo[C(CHCH3)CHCHCHCHCH])* → Mo* + cyclo[C(CHCH3)CHCHCHCHCH]*", "values": "as above"}, {"step": "cyclo[C(CHCH3)CHCHCHCHCH]* → cyclo[C(CHCH2)CHCHCHCHCH]* + H*", "times": "2", "values": "as above"}, {"step": "cyclo[C(CHCH2)CHCHCHCHCH]* → cyclo[C(CHCH)CHCHCHCHCH]* + H*", "times": "2", "values": "as above"}, {"step": "cyclo[C(CHCH)CHCHCHCHCH]* → cyclo[C(CCH)CHCHCHCHCH]* + H*", "times": "2", "values": "as above"}, {"step": "cyclo[C(CCH)CHCHCHCHCH]* → cyclo[C(CCH)CCHCHCHCH]* + H*", "times": "2", "values": "as above"}, {"step": "cyclo[C(CCH)CCHCHCHCH]* → cyclo[C(C)CCHCHCHCH]* + CH*", "times": "2", "values": "as above"}, {"step": "cyclo[C(C)CCHCHCHCH]* → CCHCHCHCHCC*", "times": "2", "values": "as above"}, {"step": "CCHCHCHCHCC* → CCHCHCCHCC* + H*", "times": "2", "values": "as above"}, {"step": "CCHCHCCHCC* → CHCCHCC* + CHC*", "times": "2", "values": "as above"}, {"step": "CHCCHCC* → CHCCH* + C2*", "times": "2", "values": "as above"}, {"step": "CHCCH* → CHC* + CH*", "times": "2", "values": "as above"}, {"step": "CHC* → C2* + H*", "times": "4", "values": "as above"}, {"step": "CH* → C* + H*", "times": "4", "values": "as above"}, {"step": "2 C* → C2*", "times": "2", "values": "as above"}, {"step": "2 H* → H2*, with no saddle by assumption", "times": "10", "values": "as above"}, {"step": "H2* → H2(g)", "times": "10", "values": "as above"}, {"step": "Mo* → Mo(s)", "values": "as above"}]}, "by_thermodynamics": {"about": "Each reactant's most favourable overall reaction by itself or with the film, whatever its rate, among the calculated solids and this network's gases, by rev-vdW-DF2's free energy at 300 °C.", "Mo(PhEt)2": {"reaction": "31 Mo(s) + Mo(PhEt)2(g) → 16 Mo2C(s) + 10 H2(g)", "electronic energy, and free energy at 200, 300 and 400 °C with each gas at 1 bar, in eV": {"rev-vdW-DF2": [-8.81, -16.41, -17.45, -18.54], "r²SCAN+rVV10": [-7.02, -14.62, -15.66, -16.75], "optB88-vdW": [-8.04, -15.63, -16.67, -17.76], "RPBE": [-4.61, -12.21, -13.25, -14.34]}, "agreement": "The functionals agree on the sign at 300 °C, where they differ by up to 4.20 eV, or 27% of its mean size."}, "O2": {"reaction": "Mo(s) + O2(g) → MoO2(s)", "electronic energy, and free energy at 200, 300 and 400 °C with each gas at 1 bar, in eV": {"rev-vdW-DF2": [-6.27, -5.32, -5.13, -4.94], "r²SCAN+rVV10": [-6.48, -5.53, -5.34, -5.15], "optB88-vdW": [-6.56, -5.61, -5.42, -5.23], "RPBE": [-5.19, -4.23, -4.04, -3.86]}, "agreement": "The functionals agree on the sign at 300 °C, where they differ by up to 1.38 eV, or 28% of its mean size."}}, "decomposition_in_the_gas": {"method": "Single points in Gaussian bases in our DFT code, on PBE0-D3(BJ) structures, for the single steps that a search with the learned potential OrbMol-v2 found likeliest. Saddles have transition-state theory's rates, and bonds that break without one a ceiling, from rejoining at every collision. The rates are for 10 Pa of the vapour in 100 Pa of N2, and are forward ones alone, so less is lost where the products rejoin. Surfaces, chains and routes of several steps aren't counted, and can be far faster. Against 5 measured rates of silanes' and aluminium alkyls' eliminations at high pressure, the rates were off by a mean factor of 18.1 in ωB97M-V, 19.8 in PBE0-D3(BJ) and 86.0 in r²SCAN-D4. As free-energy barriers, in ωB97M-V, 8 differences between them of over 0.2 eV (0.68 on average) were 29% off, and 100% had the right sign. So ωB97M-V missed our pass mark (tenfold, with differences under 50% off and 85% right in sign). No transition metal's rate was checked, nor the slowing at low pressure. These rates aren't in the simulation.", "Mo(PhEt)2": {"fastest_at_400_°C": "Mo(PhEt)2 → Mo(cyclo[C(CH2)CHCHCHCHCH])(PhEt) + CH3", "log10 of a ceiling on the calculated channels' forward rate per second at 200, 300 and 400 °C": {"ωB97M-V": [-14.9, -8.8, -4.5], "PBE0-D3(BJ)": [-14.3, -8.4, -4.2], "r²SCAN-D4": [-11.4, -6.0, -2.1], "ωB97M(2)": [-17.5, -11.0, -6.4]}}, "O2": {"fastest_at_400_°C": "O2 → 2 O", "log10 of a ceiling on the calculated channels' forward rate per second at 200, 300 and 400 °C": {"ωB97M-V": [-48.3, -38.7, -32.0], "PBE0-D3(BJ)": [-49.1, -39.4, -32.5], "r²SCAN-D4": [-51.4, -41.2, -34.1], "ωB97M(2)": [-47.9, -38.4, -31.7], "CCSD(T)": [-45.8, -36.6, -30.2]}}}}, "simulated_growth": {"about": "Simulated every 25 °C. Growth is the metal's atoms a nm² in the last cycle, and counts from 0.15. It's unlimited, as in chemical vapour deposition, if it's over 30 or if a dose of the precursor by itself still deposits over a quarter as much after 200 to 1,900 s of it, on the shared steps, which lack any traps or routes that this cycle's add. That deposit may then still be changing, by tenfold or more. What one reactant deposits otherwise is named at about that share, and etching is a net loss of the metal. Such rates assume an endless supply of gas. Self-limited growth needn't be saturated, since the cycle may clear the residues that stop a reactant by itself. A window is where growth is self-limited, the metal's share of the deposit is within 9 at.% of the film's, the precursor doesn't go on depositing with its residues, and no foreign solid is named. One is named only if it's favoured at the end of every dose (in unlimited growth, of the precursor's), among the elements and the incomplete set of compounds, nearly all binary, that were calculated. The face also has to hold over one atom a nm² of each of its foreign elements, even if only in whole ligands, so a solid may be favoured within a window too. Of several, the one that gains most for each of its atoms is named, though another may be more stable. All four functionals put every checked deposition from a halide, a carbonyl or RuO4 too far uphill, by about half of its enthalpy's mean size, so a lack of growth, or etching, may be false even where they agree.", "doubt": "With O2 or O3 alone, all 12 checked published processes of Co, Cu, Ni and W gave oxides, which can't grow in these cycles, so the growth of metallic Mo is probably false. The precursor's carbon has no sink in the model's main runs, so any that stays shuts the face, and limits the growth by assumption. A lack of deposition by the precursor alone, or a window's upper end, is therefore no sign that it's stable. In the other limit, if its carbon can also become graphite with no barrier, which may be too easy, the precursor alone first goes on depositing at 200 °C in rev-vdW-DF2. Only bare C atoms and chains become graphite, so any other fragments can jam the face, and delay that by over 100 K. Near or below the simulated amounts of O*, DFT's layers rebuild the face or react, so their saturation is unsure, and a real face may go on reacting. Whether rev-vdW-DF2 has a window rests on which adsorbates are assumed to crowd each other.", "rev-vdW-DF2": {"outcomes": {"50 to 325 °C": "no growth of Mo, with solid MoO2 favoured", "350 °C": "self-limited growth, with solid MoO2 favoured", "375 to 650 °C": "self-limited growth"}, "°C": [100, 150, 200, 250, 300, 350, 400], "Mo in a cycle": [0, 0, 0, 0, 0, 1.0, 1.1], "Mo from the precursor alone, with no sink for its carbon": [0, 0, 0, 0, 0, 0, 0], "Mo from the precursor alone, if its residues can form solids, and its carbon graphite, with no barrier": [0, 0, 0.9, 5.1, 77, 740, 2900], "earlier_cycles_that_did_grow_where_the_last_doesn't,_if_ten_or_more": {"325 °C": 19}, "C left in broken ligands by its first dose": [19, 19, 19, 18, 14, 14, 14], "at_325_°C_where_the_cycles_give_no_growth": {"left_on_each_nm2": {"O*": 16, "MoO(PhEt)*": 1.8}}}, "r²SCAN+rVV10": {"outcomes": {"50 to 350 °C": "no growth of Mo, with solid MoO2 favoured", "375 to 400 °C": "self-limited growth, with solid MoO2 favoured", "425 to 650 °C": "self-limited growth"}, "°C": [100, 150, 200, 250, 300, 350, 400], "Mo in a cycle": [0, 0, 0, 0, 0, 0, 1.0], "Mo from the precursor alone, with no sink for its carbon": [0, 0, 0, 0, 0, 0, 0], "Mo from the precursor alone, if its residues can form solids, and its carbon graphite, with no barrier": [0, 0, 0.012, 1.3, 8.1, 100, 700], "C left in broken ligands by its first dose": [20, 20, 20, 20, 18, 14, 14], "at_350_°C_where_the_cycles_give_no_growth": {"left_on_each_nm2": {"O*": 16, "MoO(PhEt)*": 1.8}, "most_limiting_step": "The face is still slowly filling with C, of which the doses remove less than they bring."}}, "optB88-vdW": {"outcomes": {"50 to 325 °C": "no growth of Mo, with solid MoO2 favoured", "350 to 375 °C": "self-limited growth, with solid MoO2 favoured", "400 to 650 °C": "self-limited growth"}, "°C": [100, 150, 200, 250, 300, 350, 400], "Mo in a cycle": [0, 0, 0, 0, 0, 1.1, 1.2], "Mo from the precursor alone, with no sink for its carbon": [0, 0, 0, 0, 0, 0, 0], "Mo from the precursor alone, if its residues can form solids, and its carbon graphite, with no barrier": [0, 0, 1.1, 6.1, 95, 870, 2900], "earlier_cycles_that_did_grow_where_the_last_doesn't,_if_ten_or_more": {"325 °C": 25}, "C left in broken ligands by its first dose": [19, 19, 19, 16, 14, 14, 14], "at_325_°C_where_the_cycles_give_no_growth": {"left_on_each_nm2": {"O*": 16, "MoO(PhEt)*": 1.8}}}, "RPBE": {"outcomes": {"50 to 625 °C": "no growth of Mo, with solid Mo4O11 favoured", "650 °C": "no growth of Mo"}, "°C": [100, 150, 200, 250, 300, 350, 400], "Mo in a cycle": [0, 0, 0, 0, 0, 0, 0], "Mo from the precursor alone, with no sink for its carbon": [0, 0, 0, 0, 0, 0, 0], "Mo from the precursor alone, if its residues can form solids, and its carbon graphite, with no barrier": [0, 0, 0, 0, 0, 0, 0], "C left in broken ligands by its first dose": [0, 0, 0, 0, 0, 0, 0], "at_400_°C_where_the_cycles_give_no_growth": {"left_on_each_nm2": {"O*": 14}, "most_limiting_step": "Mo(PhEt)2* → Mo(cyclo[C(CHCH3)CHCHCHCHCH])(PhEt)* + H*, in the dose and purge of Mo(PhEt)2. Its barrier on the bare face is 0.46 eV. Made ten times faster both ways, it raises the growth a few cycles later from 3.9e-07 to 0.0022, the most of 42 tried that pile up no residue. Over the last 20 of 200 more cycles the mean growth is 0.0021 with that haste, and 4.8e-07 without."}}, "rev-vdW-DF2, if every adsorbate crowds every other": {"50 to 100 °C": "no growth of Mo, with solid MoO2 favoured", "125 to 250 °C": "no growth of Mo, with solid C favoured", "275 to 575 °C": "no growth of Mo, with solid MoO2 favoured", "600 to 650 °C": "no growth of Mo, with solid MoO2 favoured; the precursor by itself deposits more if its residues can form MoC"}}, "one_simulated_cycle": {"about": "Cycle 3 of rev-vdW-DF2's simulation at 400 °C, on each nm². Only the largest amounts are given.", "doses": [{"dose": "Mo(PhEt)2", "gases_given_off_less_taken_up": {"H2(g)": 9.2, "Mo(PhEt)2(g)": -1.1, "CO(g)": 0.77, "CO2(g)": 0.19, "PhEt(g)": 0.17, "cyclo[C(CHCH2)CHCHCHCHCH](g)": 0.081, "cyclo[C(CCH)CHCHCHCHCH](g)": 0.021}, "left_after_its_purge": {"O*": 14, "C2*": 6.1, "C*": 1.4}}, {"dose": "O2", "gases_given_off_less_taken_up": {"O2(g)": -14, "CO2(g)": 14, "CO(g)": 0.057}, "left_after_its_purge": {"O*": 15}}]}, "simulated_window_up_to_400_°C": {"rev-vdW-DF2": "375 to 400 °C", "r²SCAN+rVV10": "none", "optB88-vdW": "400 °C", "RPBE": "none", "agreement": "The functionals disagree on whether there is one.", "rev-vdW-DF2, if every adsorbate crowds every other": "none", "what the precursor's own deposition leaves of each window if its carbon can also become graphite with no barrier": {"rev-vdW-DF2": "none", "optB88-vdW": "none"}, "caveat": "Within rev-vdW-DF2's window, a long dose of the precursor by itself favours solid C. It might go on decomposing on that solid, which the model can't show, so a real window may end far lower.", "solids_within_a_cycle": "At 400 °C rev-vdW-DF2 favours solid MoC after Mo(PhEt)2, by 0.37 eV an atom; and MoO2 after O2, by 1.51 eV an atom. The model keeps such atoms on top, for another dose to remove, so a real film may be less pure, or that solid.", "self-limited growth, without the window's other conditions": {"rev-vdW-DF2": "350 to 400 °C", "r²SCAN+rVV10": "375 to 400 °C", "optB88-vdW": "350 to 400 °C", "RPBE": "none"}}}